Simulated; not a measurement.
{"formula": "CaRu6As4", "space_group": "P-6m2", "property": "Bader charges", "method": {"name": "r²SCAN, with Bader's analysis of the density", "program": "our DFT code", "known_error": "In our tests on over 100 crystals, our DFT code's and VASP's mean charges of an element differed by 0.01 e in the median, and by about 0.3 e at most, in perchlorates, where our DFT code's match a calculation with all the electrons."}, "notes": ["Sites are numbered by element in the order of the structure's list, and are given only where an element's atoms differ by 0.05 e or more.", "A Bader charge is not an oxidation state: in a salt it's usually smaller, and in an alloy it also counts how the atoms share the space.", "Our own script averages the atoms' charges, and gives any maximum of the density on a bond between two like atoms of a non-metal or metalloid to those atoms.", "Electrons between the atoms, as in an electride, count as an atom's unless the density has a maximum there."], "values": {"mean_charges_e": {"Ca": 1.39, "Ru": -0.08, "As": -0.22}, "charges_of_unlike_sites_e": {"Ru1": 0.01, "Ru2": -0.18, "As1": -0.03, "As2": -0.29}, "mean_basin_volumes_Å3": {"Ca": 12.2, "Ru": 15.8, "As": 15.4}}, "structure": {"cell": {"a": 7.167, "c": 3.794}, "sites": [["Ca", "1a", 0, 0, 0], ["Ru", "3j", 0.5375, 0.4625, 0], ["Ru", "3k", 0.2023, 0.7977, 0.5], ["As", "1c", "1/3", "2/3", 0], ["As", "3k", 0.8124, 0.1876, 0.5]], "relaxed_in": "r²SCAN", "starting_structure": "a calculated one from the Alexandria database"}, "ground_state": {"method": "r²SCAN", "program": "our DFT code", "energy_above_hull_meV_per_atom": 53, "magnetic_order": "none"}, "run_times": {"this_property": ["Our DFT code, r²SCAN single point with Bader charges (11 atoms, 637 k-points): 31 s on 4 vCPUs (AMD EPYC)."]}}